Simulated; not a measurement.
{"formula": "AgGaO2", "space_group": "Pna2_1", "property": "electronic permittivity and Born charges", "method": {"name": "HSE06 perturbation theory, with the ions held, on the structure from r²SCAN", "program": "dft", "known_error": "In our tests of HSE06 on 19 crystals without moments, the electronic permittivity was typically 2% from the measured one, and at worst 35% too low."}, "notes": ["Those differ slightly, which adds to the error of any difference between the runs, and can by itself fail a check.", "The structure's stability wasn't tested in HSE06.", "The remaining notes are on the crystal's structure and ground state.", "A real form can lie above another if it is made at high pressure or temperature. DFT can also misrank two forms, as r²SCAN puts rutile above anatase, and hcp Co above bcc.", "r²SCAN puts Cu's and Ag's filled d levels too high, so such a compound's gap is typically 0.8 to 1.5 eV too narrow, and can close."], "caution": "Some of these results are doubtful; see the notes after them.", "values": {"electronic_permittivity": null, "refractive_index": null, "principal_refractive_indices": null, "birefringence": null, "reflectance_below_the_gap": null, "electronic_polarisability_Å3_per_formula_unit": null, "electronic_permittivity_tensor": null, "born_charges_e": null}, "structure": {"cell": {"a": 5.531, "b": 7.161, "c": 5.504}, "sites": [["Ag", "4a", 0.0479, 0.1292, 0], ["Ga", "4a", 0.0624, 0.6243, 0.0035], ["O", "4a", 0.0395, 0.5814, 0.3327], ["O", "4a", 0.1173, 0.1669, 0.4267]], "relaxed_in": "r²SCAN", "starting_structure": "a measured one from the Crystallography Open Database"}, "ground_state": {"method": "r²SCAN", "program": "dft", "energy_above_hull_meV_per_atom": 89, "magnetic_order": "none"}, "notes_on_the_results": {"notes": ["The numbers that follow are only as calculated, and are too unsure to count as results. The response to a field didn't converge with the k-points of our usual mesh, and a run on a finer one gave no result.", "Electronic permittivity ε∞, with the ions held: 3.87 along a, 3.98 along b and 3.96 along c, with a mean of 3.94. Well below the gap and above the vibrations, the mean gives a refractive index of 1.985, and the birefringence is 0.028.", "Born charges in e, as means over directions: Ag +1.32 (principal values +1.12, +1.36 and +1.49), Ga +2.88, O1 −2.11 (principal values −2.65, −1.96 and −1.71), O2 −2.10 (principal values −2.54, −1.97 and −1.79).", "Where the gap without exact exchange is narrow or closed, as it is here, HSE06's electronic permittivity can be far off.", "The remaining notes are on the crystal's structure and ground state.", "The crystal lies 89 meV per atom above another structure of this formula, one from the Materials Project in space group P6_3/mmc."]}, "run_times": {"this_property": ["HSE06 single point (16 atoms, 36 k-points): 30 s on 16 vCPUs (AMD EPYC).", "HSE06 DFPT permittivity and Born charges with their ground state (16 atoms, 36 k-points): 21 min on 16 vCPUs (AMD EPYC).", "r²SCAN DFPT permittivity and Born charges with their ground state (16 atoms, 36 k-points): 2.2 min on 16 vCPUs (AMD EPYC).", "r²SCAN DFPT permittivity and Born charges with their ground state (16 atoms, 96 k-points, 567-point k-mesh for the density and further k-points of its own for the field's response): 4.5 min on 16 vCPUs (AMD EPYC).", "HSE06 DFPT permittivity and Born charges with their ground state, unfinished (16 atoms, 245 k-points): 10 h on 32 vCPUs (AMD EPYC).", "Together these used 327 vCPU-hours."]}}